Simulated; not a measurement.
{"material": "Nb(110) on TaN(10−10) (tungsten carbide structure)", "family": "metal films on ceramics with which they would react", "design": {"metal": "Nb(110)", "substrate": "theta-TaN(10-10)"}, "interface": "Nb(110) on TaN(10−10) (tungsten carbide structure)", "metal_structure": "bcc", "model": "A clean film on a clean face, at 0 K. It is strained to a common cell with at least six of its atoms to a layer, and never to a smaller one or a multiple of that, even where the two lattices match, so it usually meets the face at many different sites. The work of adhesion is the work to part them, or twice the metal's surface energy if that is less. The contact angle follows from it by the Young–Dupré equation.", "method": "r²SCAN+rVV10 with PAW at 450 eV, in the DFT code. The learned potential PET-MAD searched for the face's reconstruction and the film's placing, and DFT relaxed the lowest that it found, with the ceramic's lower half held and the film's outer layers rigid. There is no dipole correction. Each material's crystal and surface energy, and an insulator's band edges, were calculated once beforehand, and aren't among this design's timed runs.", "check_against_measurements": {"summary": "This method failed its check. On 45 pairs that would react, changes in the work of adhesion were 1.3 J/m² from those of liquid drops, mostly read at second hand, where 0.45 was allowed and predicting none gives 0.94. Under half of the large changes had the right sign. The drops' works were divided by 0.78, for temperature. A real drop lies on the products of its reaction, while this film lies on the unreacted crystal. The angle was not scored, and the height and any barrier are unchecked.", "properties": {}}, "work_of_adhesion_J_per_m2": 3.85, "work_to_part_J_per_m2": 3.85, "work_to_part_before_sides_relax_J_per_m2": 4.63, "work_to_part_by_PET_MAD_J_per_m2": 3.16, "given_back_as_sides_relax_J_per_m2": {"film": 0.39, "ceramic": 0.39}, "contact_angle_degrees": 56, "metal_surface_energy_J_per_m2": 2.48, "ceramic_surface_energy_mean_of_both_faces_J_per_m2": 2.44, "first_layer_above_highest_ceramic_atom_angstrom": 1.78, "first_layer_to_nearest_ceramic_atom": {"Nb–Ta": {"least_angstrom": 2.84, "mean_angstrom": 3.02, "film_atoms": 10, "film_atoms_near_the_least": 10, "near_means_within_angstrom": 0.35}, "Nb–N": {"least_angstrom": 2.03, "mean_angstrom": 2.21, "film_atoms": 10, "film_atoms_near_the_least": 9, "near_means_within_angstrom": 0.35}}, "in_the_top_angstrom_of_a_cell_of_the_bare_face": "1 N and 1 Ta", "area_angstrom2": 75.9, "film_principal_strains": [0.0177, -0.0283], "angle_as_laid_between_film_shortest_in_plane_bond_and_face_shortest_repeat_degrees": 37.3, "k_mesh": [3, 3, 1], "crystals": ["TaN is indexed in P-6m2, with a = 2.930 Å, c = 2.880 Å, as DFT relaxed it. It started from the Crystallography Open Database's entry 1538016, which PET-MAD relaxed first."], "structure_relaxed_by_PET_MAD": {"cell_angstrom": [[0.0, -8.64, 0.0], [8.789, -2.88, 0.0], [0.0, 0.0, 28.778]], "elements": ["Ta", "Ta", "Ta", "Ta", "Ta", "Ta", "Ta", "Ta", "Ta", "N", "N", "N", "N", "N", "N", "N", "N", "N", "Ta", "Ta", "Ta", "Ta", "Ta", "Ta", "Ta", "Ta", "Ta", "N", "N", "N", "N", "N", "N", "N", "N", "N", "Ta", "Ta", "Ta", "Ta", "Ta", "Ta", "Ta", "Ta", "Ta", "N", "N", "N", "N", "N", "N", "N", "N", "N", "Ta", "Ta", "Ta", "Ta", "Ta", "Ta", "Ta", "Ta", "Ta", "N", "N", "N", "N", "N", "N", "N", "N", "N", "Nb", "Nb", "Nb", "Nb", "Nb", "Nb", "Nb", "Nb", "Nb", "Nb", "Nb", "Nb", "Nb", "Nb", "Nb", "Nb", "Nb", "Nb", "Nb", "Nb", "Nb", "Nb", "Nb", "Nb", "Nb", "Nb", "Nb", "Nb", "Nb", "Nb", "Nb", "Nb", "Nb", "Nb", "Nb", "Nb", "Nb", "Nb", "Nb", "Nb"], "positions_angstrom": [[4.371, -1.457, 5.958], [1.441, -1.457, 5.958], [4.371, -7.217, 5.958], [1.441, -7.217, 5.958], [7.301, -10.097, 5.958], [4.371, -4.337, 5.958], [1.441, -4.337, 5.958], [7.301, -7.217, 5.958], [7.301, -4.337, 5.958], [5.835, -8.658, 5.5], [2.905, -8.658, 5.5], [5.835, -5.778, 5.5], [2.905, -5.778, 5.5], [8.764, -8.658, 5.5], [5.835, -2.898, 5.5], [2.905, -2.898, 5.5], [8.764, -5.778, 5.5], [8.764, -2.898, 5.5], [5.86, -8.641, 8.303], [2.93, -8.641, 8.303], [5.86, -5.761, 8.303], [2.93, -5.761, 8.303], [0.0, -5.761, 8.303], [5.86, -2.881, 8.303], [2.93, -2.881, 8.303], [0.0, -2.881, 8.303], [0.0, -0.001, 8.303], [4.395, -7.2, 9.175], [1.465, -7.2, 9.175], [4.395, -4.32, 9.175], [1.465, -4.32, 9.175], [7.325, -7.2, 9.175], [4.395, -1.44, 9.175], [1.465, -1.44, 9.175], [7.325, -4.32, 9.175], [7.325, -10.08, 9.175], [4.4, -8.636, 10.845], [1.463, -8.643, 10.845], [4.4, -5.754, 10.859], [1.468, -5.762, 10.856], [7.331, -8.639, 10.864], [4.396, -2.878, 10.856], [1.463, -2.885, 10.859], [7.326, -5.759, 10.872], [7.321, -2.88, 10.864], [5.879, -7.187, 11.696], [2.938, -7.2, 11.661], [5.862, -4.314, 11.722], [2.932, -4.321, 11.698], [0.002, -4.328, 11.722], [5.868, -10.072, 11.688], [2.927, -1.443, 11.662], [-0.015, -1.454, 11.696], [-0.003, -7.211, 11.688], [5.835, -8.624, 13.406], [2.933, -8.638, 13.38], [5.862, -5.732, 13.449], [2.936, -5.758, 13.416], [0.008, -5.787, 13.441], [5.854, -2.851, 13.442], [2.928, -2.88, 13.417], [0.0, -2.906, 13.448], [0.029, -0.014, 13.407], [4.42, -7.157, 14.05], [1.503, -7.223, 14.069], [4.377, -4.285, 14.238], [1.485, -4.354, 14.24], [7.347, -7.221, 14.353], [4.361, -1.415, 14.068], [1.445, -1.481, 14.048], [7.305, -4.297, 14.355], [7.325, -10.078, 14.24], [5.515, -12.376, 16.173], [4.039, -9.836, 16.105], [10.089, -13.331, 16.078], [7.977, -11.277, 16.115], [6.671, -8.887, 16.118], [4.562, -6.828, 16.079], [2.932, -12.958, 16.114], [10.613, -10.324, 16.108], [9.135, -7.781, 16.171], [7.323, -14.403, 16.121], [5.122, -13.711, 18.552], [3.394, -11.394, 18.552], [9.53, -15.085, 18.552], [7.769, -12.814, 18.59], [6.026, -10.542, 18.532], [4.252, -8.226, 18.584], [2.469, -5.879, 18.55], [10.4, -11.928, 18.584], [8.628, -9.613, 18.532], [6.882, -7.341, 18.59], [5.57, -12.09, 20.948], [3.813, -9.786, 20.948], [9.965, -13.53, 20.948], [8.207, -11.226, 20.948], [6.45, -8.922, 20.948], [4.692, -6.618, 20.948], [2.934, -12.954, 20.948], [10.844, -10.362, 20.948], [9.086, -8.058, 20.948], [7.328, -14.394, 20.948], [5.131, -13.674, 23.278], [3.373, -11.37, 23.278], [9.526, -15.114, 23.278], [7.768, -12.81, 23.278], [6.01, -10.506, 23.278], [4.252, -8.202, 23.278], [2.494, -5.898, 23.278], [10.405, -11.946, 23.278], [8.647, -9.642, 23.278], [6.889, -7.338, 23.278]]}, "structure_relaxed_by_DFT": {"cell_angstrom": [[0.0, -8.64, 0.0], [8.789, -2.88, 0.0], [0.0, 0.0, 28.778]], "elements": ["Ta", "Ta", "Ta", "Ta", "Ta", "Ta", "Ta", "Ta", "Ta", "N", "N", "N", "N", "N", "N", "N", "N", "N", "Ta", "Ta", "Ta", "Ta", "Ta", "Ta", "Ta", "Ta", "Ta", "N", "N", "N", "N", "N", "N", "N", "N", "N", "Ta", "Ta", "Ta", "Ta", "Ta", "Ta", "Ta", "Ta", "Ta", "N", "N", "N", "N", "N", "N", "N", "N", "N", "Ta", "Ta", "Ta", "Ta", "Ta", "Ta", "Ta", "Ta", "Ta", "N", "N", "N", "N", "N", "N", "N", "N", "N", "Nb", "Nb", "Nb", "Nb", "Nb", "Nb", "Nb", "Nb", "Nb", "Nb", "Nb", "Nb", "Nb", "Nb", "Nb", "Nb", "Nb", "Nb", "Nb", "Nb", "Nb", "Nb", "Nb", "Nb", "Nb", "Nb", "Nb", "Nb", "Nb", "Nb", "Nb", "Nb", "Nb", "Nb", "Nb", "Nb", "Nb", "Nb", "Nb", "Nb"], "positions_angstrom": [[4.371, -1.457, 5.958], [1.441, -1.457, 5.958], [4.371, -7.217, 5.958], [1.441, -7.217, 5.958], [7.301, -10.097, 5.958], [4.371, -4.337, 5.958], [1.441, -4.337, 5.958], [7.301, -7.217, 5.958], [7.301, -4.337, 5.958], [5.835, -8.658, 5.5], [2.905, -8.658, 5.5], [5.835, -5.778, 5.5], [2.905, -5.778, 5.5], [8.764, -8.658, 5.5], [5.835, -2.898, 5.5], [2.905, -2.898, 5.5], [8.764, -5.778, 5.5], [8.764, -2.898, 5.5], [5.86, -8.641, 8.303], [2.93, -8.641, 8.303], [5.86, -5.761, 8.303], [2.93, -5.761, 8.303], [0.0, -5.761, 8.303], [5.86, -2.881, 8.303], [2.93, -2.881, 8.303], [0.0, -2.881, 8.303], [0.0, -0.001, 8.303], [4.395, -7.2, 9.175], [1.465, -7.2, 9.175], [4.395, -4.32, 9.175], [1.465, -4.32, 9.175], [7.325, -7.2, 9.175], [4.395, -1.44, 9.175], [1.465, -1.44, 9.175], [7.325, -4.32, 9.175], [7.325, -10.08, 9.175], [4.398, -8.636, 10.845], [1.463, -8.644, 10.845], [4.398, -5.755, 10.857], [1.465, -5.762, 10.855], [7.329, -8.639, 10.862], [4.396, -2.877, 10.855], [1.463, -2.884, 10.857], [7.325, -5.76, 10.869], [7.322, -2.88, 10.862], [5.877, -7.188, 11.707], [2.933, -7.201, 11.675], [5.861, -4.306, 11.727], [2.931, -4.32, 11.702], [0.0, -4.333, 11.727], [5.866, -10.07, 11.7], [2.928, -1.438, 11.675], [-0.016, -1.451, 11.707], [-0.005, -7.21, 11.7], [5.831, -8.626, 13.407], [2.93, -8.64, 13.382], [5.862, -5.733, 13.435], [2.934, -5.76, 13.399], [0.007, -5.789, 13.427], [5.854, -2.85, 13.427], [2.928, -2.879, 13.399], [-0.001, -2.906, 13.435], [0.031, -0.013, 13.407], [4.408, -7.149, 14.007], [1.498, -7.216, 14.044], [4.378, -4.276, 14.186], [1.484, -4.363, 14.187], [7.349, -7.224, 14.306], [4.364, -1.422, 14.044], [1.453, -1.491, 14.007], [7.302, -4.296, 14.307], [7.326, -10.08, 14.231], [5.502, -12.465, 16.137], [4.108, -9.807, 16.067], [10.154, -13.251, 16.023], [7.906, -11.298, 16.088], [6.746, -8.863, 16.088], [4.498, -6.908, 16.023], [2.931, -12.959, 16.107], [10.544, -10.353, 16.067], [9.149, -7.693, 16.136], [7.325, -14.4, 16.106], [5.114, -13.752, 18.473], [3.398, -11.399, 18.482], [9.536, -15.046, 18.473], [7.767, -12.826, 18.541], [6.032, -10.561, 18.488], [4.247, -8.239, 18.527], [2.461, -5.879, 18.482], [10.403, -11.92, 18.528], [8.617, -9.598, 18.488], [6.883, -7.333, 18.541], [5.566, -12.095, 20.835], [3.808, -9.791, 20.835], [9.96, -13.535, 20.835], [8.202, -11.231, 20.835], [6.445, -8.927, 20.835], [4.687, -6.623, 20.835], [2.929, -12.959, 20.835], [10.839, -10.367, 20.835], [9.081, -8.063, 20.835], [7.324, -14.399, 20.835], [5.126, -13.679, 23.166], [3.368, -11.375, 23.166], [9.521, -15.119, 23.166], [7.763, -12.815, 23.166], [6.005, -10.511, 23.166], [4.247, -8.207, 23.166], [2.489, -5.903, 23.166], [10.4, -11.951, 23.166], [8.642, -9.647, 23.166], [6.884, -7.343, 23.166]]}, "notes_on_the_results": {"warnings": ["The ceramic's top, from which the height is taken, is at its highest N, and 0.25 Å above the bare face's. Of the atoms in its outer 1 Å, 5 of 9 N have risen by 0.13 to 0.25 Å. The rest have kept their heights within 0.1 Å.", "By PET-MAD's energies of known phases, these two would react, by 0.15 eV an atom. This is their contact before any new phase has grown."]}, "run_times": ["search of a film's placings with PET-MAD (112 atoms): 89 s on 16 vCPUs (AMD EPYC).", "r²SCAN+rVV10 relaxation of a slab, 5 runs (40 to 112 atoms): 29 to 420 s each on 16 vCPUs (Intel Xeon)."]}